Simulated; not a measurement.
{"title": "Ga dissolved in TiAl₃", "series": ["Ga in intermetallic compounds, on a host atom's site", "Guests in TiAl₃, on the Al site", "Guests in TiAl₃, on the Ti site"], "method": "Plane-wave PAW DFT in our DFT code, in a neutral periodic cell of the ideal crystal, of fixed size, at 0 K, with no zero-point energy or spin–orbit coupling. The learned potential PET-MAD-S 1.6 proposed starting structures, and gives none of the values. r²SCAN relaxed them with quicker settings: a 2×2×2 k-mesh, a smearing of 0.2 eV, coarser grids, larger cores for a host's late metals, and plane waves that fade out around 390 eV. r²SCAN's energies are single points at those structures, on a 6×6×5 mesh (interpolated from a coarser one) with that cutoff at 390 eV and a search for lower electronic and magnetic states, and are extrapolated from a smearing of 0.1 eV to none. PBEsol, RPBE and optB86b-vdW gave single points on the coarse mesh, with spin only where r²SCAN has moments and with those structures stretched to each one's own lattice, and take r²SCAN's correction for the mesh.", "definitions": "A solution energy is that of putting one guest atom in the crystal, and is positive where that costs energy. The guest comes from orthorhombic (α) Ga. A removed host atom goes to a reservoir at either of two limits. Each is where the host meets that pure element (hexagonal close-packed Ti; face-centred cubic Al) or, if that comes first, where the other element's vacancies cost nothing. Each method has its own limits, which are named as in r²SCAN. These are outer bounds, which ignore antisites, the host's other compounds and any that the guest would form. A relaxation volume is by how much the defect would swell the crystal at a fixed shape (which the bulk modulus also assumes), from the cell's pressure. The strain energy is roughly what that swelling would take off the solution energy, and hasn't been taken off. A route's highest saddle includes the making of any vacancy, and so is its activation energy in equilibrium, along its easiest direction. Routes and sites that aren't listed aren't compared, and may be lower.", "known_errors": "These solution energies haven't been checked against measurements. In compounds, activation energies were on average 51% off the measured ones, and 9 of 10 were too high. That misses our mark for the values. In tests, a final mesh 1.6 times as dense moved 9 solution energies by 0.03 eV on average (0.9% of their size, and 0.06 eV at most). Cells of twice the size moved 15 solution energies by 0.05 eV on average (1.4% of their size, and 0.19 eV at most). VASP in our DFT code's place moved 9 solution energies by 0.01 eV on average (0.3% of their size, and 0.03 eV at most).", "doubts": ["Some of these results are doubtful; see the notes after them."], "host": {"name": "TiAl₃", "structure": "TiAl₃ type", "space_group": "I4/mmm (139)", "r²SCAN lattice constants, Å": [3.825, 3.825, 8.56], "r²SCAN bulk modulus, GPa": 115, "supercell": "108 sites, at least 11.48 Å from their images", "formation energy, eV per atom": {"r²SCAN": -0.44, "PBEsol": -0.4, "RPBE": -0.39, "optB86b-vdW": -0.4}, "r²SCAN mean Bader charges, e": {"Ti": 0.9, "Al": -0.3}, "r²SCAN chemical potentials, in eV from the pure elements'": {"Ti-rich": {"Ti": 0.0, "Al": -0.58}, "Al-rich": {"Ti": -1.74, "Al": 0.0}}}, "sites": {"on the Ti site": {"solution energy, eV": {"against pure Ti": {"r²SCAN": 2.68, "PBEsol": 2.34, "RPBE": 2.31, "optB86b-vdW": 2.36}, "Ti-rich": {"r²SCAN": 2.68, "PBEsol": 2.34, "RPBE": 2.31, "optB86b-vdW": 2.36}, "Al-rich": {"r²SCAN": 0.93, "PBEsol": 0.72, "RPBE": 0.75, "optB86b-vdW": 0.75}}, "agreement": "r²SCAN, PBEsol, RPBE and optB86b-vdW put its value against pure Ti from 2.31 to 2.68 eV, a spread of 14% of r²SCAN's value.", "in r²SCAN": {"guest's nearest atoms' distances, Å": {"Al": [2.73, 2.74, 2.75, 2.75, 2.91, 2.91, 2.91, 2.91, 2.91, 2.92, 2.92, 2.92]}, "guest's Bader charge, e": -0.76, "guest's Bader volume, Å³": 20.0, "guest's moment, μB": 0.0, "relaxation volume, Å³": 3.6, "those distances in the perfect crystal, Å": {"Al": [2.71, 2.71, 2.71, 2.71, 2.87, 2.87, 2.87, 2.87, 2.87, 2.87, 2.87, 2.87]}, "guest's distance from the site, Å": 0.01, "largest move of a host atom, Å": 0.07, "strain energy of the fixed cell, eV": 0.0, "atoms around the guest (x y z from it, Å)": "Al -1.94 -1.93 0.00; Al 1.94 -1.93 0.00; Al 1.94 1.95 0.00; Al -1.93 1.95 0.00; Al 0.00 -1.97 2.14; Al 0.00 -1.97 -2.14; Al -1.98 0.01 2.14; Al -1.98 0.01 -2.14; Al 1.98 0.01 2.14; Al 1.98 0.01 -2.14; Al 0.00 1.99 -2.14; Al 0.00 1.99 2.14"}}, "on the Al site": {"solution energy, eV": {"against pure Al": {"r²SCAN": -0.03, "PBEsol": -0.11, "RPBE": -0.01, "optB86b-vdW": -0.05}, "Ti-rich": {"r²SCAN": -0.61, "PBEsol": -0.65, "RPBE": -0.52, "optB86b-vdW": -0.58}, "Al-rich": {"r²SCAN": -0.03, "PBEsol": -0.11, "RPBE": -0.01, "optB86b-vdW": -0.05}}, "agreement": "r²SCAN, PBEsol, RPBE and optB86b-vdW put its value against pure Al from -0.11 to -0.01 eV.", "in r²SCAN": {"guest's nearest atoms' distances, Å": {"Ti": [2.68, 2.68, 2.68, 2.68], "Al": [2.88, 2.88, 2.88, 2.88, 2.88, 2.88, 2.88, 2.88]}, "guest's Bader charge, e": -0.88, "guest's Bader volume, Å³": 19.0, "guest's moment, μB": 0.0, "relaxation volume, Å³": -0.2, "those distances in the perfect crystal, Å": {"Ti": [2.71, 2.71, 2.71, 2.71], "Al": [2.87, 2.87, 2.87, 2.87, 2.87, 2.87, 2.87, 2.87]}, "guest's distance from the site, Å": 0.0, "largest move of a host atom, Å": 0.02, "strain energy of the fixed cell, eV": 0.0, "atoms around the guest (x y z from it, Å)": "Ti 1.90 1.90 0.00; Ti -1.90 -1.90 0.00; Ti -1.90 1.90 0.00; Ti 1.90 -1.90 0.00; Al 0.00 -1.91 -2.15; Al 1.91 0.00 -2.15; Al 0.00 1.92 -2.15; Al -1.92 0.00 -2.15; Al 1.91 0.00 2.15; Al 0.00 -1.91 2.15; Al 0.00 1.92 2.15; Al -1.92 0.00 2.15", "each Wyckoff site's energy over the lowest, with the quicker settings, eV": [["2b", 0.0], ["4d", 0.06]]}}}, "compared": {"Ti-rich": {"lowest of these sites": {"r²SCAN": "Al site", "PBEsol": "Al site", "RPBE": "Al site", "optB86b-vdW": "Al site"}, "each route's highest saddle over the guest on its lowest site, eV": {"by Al vacancies": {"r²SCAN": 2.95, "PBEsol": 2.81, "RPBE": 2.6, "optB86b-vdW": 2.67}}}, "Al-rich": {"lowest of these sites": {"r²SCAN": "Al site", "PBEsol": "Al site", "RPBE": "Al site", "optB86b-vdW": "Al site"}, "each route's highest saddle over the guest on its lowest site, eV": {"by Al vacancies": {"r²SCAN": 3.54, "PBEsol": 3.35, "RPBE": 3.12, "optB86b-vdW": 3.2}}}}, "notes_on_the_results": {"doubts": ["The route by Al vacancies has doubts, which its own record lists."]}, "run_times": ["r²SCAN relaxation of the perfect supercell, in our DFT code (108 atoms): 36 s on 16 vCPUs (AMD EPYC).", "r²SCAN single points at the full cutoff, on the fine mesh with a search for lower electronic states, and on the coarse mesh, in our DFT code, 3 runs (108 atoms): 503 to 853 s each on 16 vCPUs (AMD EPYC).", "single points in PBEsol, RPBE, optB86b-vdW, in our DFT code, 3 runs (108 atoms): 72 to 113 s each on 8 vCPUs (AMD EPYC).", "relaxations of a reference crystal or molecule in each functional, in our DFT code, 8 runs (1 to 8 atoms): 5 to 217 s each on 8 vCPUs (AMD EPYC, Intel Xeon).", "a search for single sites' forms with the learned potential PET-MAD-S 1.6, which only proposes structures, 2 runs (108 atoms): 88 to 104 s each on 4 vCPUs (AMD EPYC, Intel Xeon).", "r²SCAN relaxations of one site, in our DFT code, 2 runs (108 atoms): 107 to 198 s each on 8 vCPUs (Intel Xeon)."]}